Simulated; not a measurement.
{"formula": "Mg5Pd4In4", "space_group": "I4/m", "property": "orbital make-up of the electronic states", "method": {"name": "r²SCAN, with Löwdin's projections of the states", "program": "our DFT code", "known_error": "In our tests on 61 crystals, our DFT code and VASP agreed within 0.05 eV on a centre and 1 point on a share nine times in ten, but another choice of orbitals often changes a share by 10 to 60% of itself, and typically moves a centre by 0.1 eV, or by 0.3 for an early metal's d and 0.7 for a metal's p."}, "notes": ["Our DFT code projects the states on free atoms' orbitals, made orthogonal by Löwdin's method, and our own script averages over energy, so counts and shares are approximate.", "A shell's centre is the mean energy of the middle 80% of its filled states, over all its element's atoms, and its marks are the means around their 10% and 90% points. Its count includes its share of the bonds, so a formally empty shell has one too.", "Energies are from the Fermi level, and states are counted down to −12 eV, or −17 for In 5s and In 5p. A shell may have gaps between its marks, so its centre is a mean and needn't be a level. Weight in a distant band can pull a mark far out, and the centre too.", "Densities of states are of both spins, and are converged to about 5%, except beside narrow peaks and in dips. Those at the Fermi level are averaged over about 0.1 eV, so beside a steep edge they take in its tail.", "The rest of the states lies in shells that aren't named, such as most elements' outer s, or in no orbital, as between the atoms. Most metals' empty p shells aren't projected on, so their neighbours' counts and shares take in part of that weight.", "These states are calculated without spin–orbit coupling, which would split In 5p."], "caution": "The crystal's structure or ground state is in some doubt; see the notes after the results.", "values": {"filled_shells": {"Pd 4d": {"electrons_per_atom": 9.5, "centre_eV": -3.45, "lower_mark_eV": -4.5, "upper_mark_eV": -2.4}, "In 5s": {"electrons_per_atom": 1.4, "centre_eV": -5.69, "lower_mark_eV": -8.1, "upper_mark_eV": -1.2}, "In 5p": {"electrons_per_atom": 2.4, "centre_eV": -2.99, "lower_mark_eV": -6.4, "upper_mark_eV": -0.5}}, "states_at_the_fermi_level_per_eV_per_atom": 0.29, "mean_states_per_eV_per_atom_in_ranges_from_the_fermi_level": {"−1.5 to 0 eV": 0.36, "−0.3 to 0 eV": 0.29, "0 to 0.3 eV": 0.29, "0 to 1.5 eV": 0.31}, "shares_at_the_fermi_level_percent": {"In 5p": 40, "Pd 4d": 14, "In 5s": 13, "the rest": 34}, "states_at_the_fermi_level_per_eV_per_atom_of_its_element": {"Pd 4d": 0.13, "In 5s": 0.12, "In 5p": 0.37}}, "structure": {"cell": {"a": 10.586, "c": 4.482}, "sites": [["Mg", "2a", 0, 0, 0], ["Mg", "8h", 0.3123, 0.4101, 0], ["Pd", "8h", 0.0903, 0.231, 0], ["In", "8h", 0.1266, 0.6351, 0]], "relaxed_in": "r²SCAN", "starting_structure": "a calculated one from the Alexandria database"}, "ground_state": {"method": "r²SCAN", "program": "our DFT code", "energy_above_hull_meV_per_atom": 56, "magnetic_order": "none"}, "notes_on_the_results": {"notes": ["Within 1.5 eV of the Fermi level the density of states, per eV and atom and averaged over about 0.1 eV, is highest (0.45) at the lower end of that range. Within 1.5 eV of the Fermi level it is lowest (0.27) at −0.10 eV.", "The remaining notes are on the crystal's structure and ground state.", "The crystal's relaxation moved far from the starting structure."]}, "run_times": {"this_property": ["Our DFT code, r²SCAN single point with density of states (13 atoms, 9×9×9 k-mesh, 16×16×16 k-mesh for the density of states): 55 s on 16 vCPUs (AMD EPYC)."]}}